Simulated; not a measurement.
{"series": "Ni through openings in monolayer 1H-NbS₂", "what_changes": "the opening", "about": "These values are gathered from the members' own records, and the series may have further members that aren't given here. A pair of members is compared in the methods that have both. The methods disagree on it if two put it in opposite orders, each by more than any stated margin, and it's otherwise too close to tell if one is within that margin. Signs are counted likewise. A percentage is null where the mean size is within the margin. Agreement between methods doesn't show that they're right.", "quantities": [{"quantity": "the barrier for one neutral atom to pass through, from where it lands on the upper face (0 where it falls into the opening; a low one can hide a deep trap, as it leaves out the energy to get away), in eV", "methods_and_checks": ["Plane-wave PAW DFT in our DFT code, on a neutral, free-standing sheet. r²SCAN+rVV10 (in TaS₂ and NbS₂, rev-vdW-DF2) relaxed the minima and paths, which the learned potential PET-MAD-S 1.6 proposed, and the other functionals are single points at its structures. The barriers are unchecked, as we found no measured one for a metal's passage through a known opening. Against related measurements, mostly on supported sheets or bulk crystals, r²SCAN+rVV10 missed two of our marks. Taking a top under the free atom's energy plus 0.3 eV as passable, it gave 4 of 5 reported outcomes (3 of them inferred with DFT's help), but not the only one that was blocked, Au at bilayer silica. For K on graphene it gave a binding 46% (0.46 eV) stronger, and a height just over 7% lower, than those on graphite, against marks of 25% and 7%. It met our marks on 6 bond lengths in graphene's holes (1.2% off on average; 4 are EXAFS fits of N-doped carbon powders) and on adatoms' sites and magnetism (5 of 6 right, but not Co's site). The search can miss a lower path or minimum. A second one, with other random starts and twice the effort, moved 5 of 58 random cases' barriers by over 0.1 eV: one down by 0.4 eV (53%), and four up by 8 to 14%. Another learned potential led DFT to a barrier over 0.1 eV lower in 2 of 27 (by 4 to 5%), and to such a deeper minimum in 1 of 28 (by 7% of its binding). Cells about twice as large moved 10 barriers by 0.05 eV on average (1.5% of their mean, but 45% of the smallest), and their binding energies by up to 7%, though the cases that depend most on the k-mesh weren't among them. In 4 cases VASP, on the same structures, differed by up to 0.02 eV in the barrier (at most 8%) and up to 0.13 eV in the binding energy (29% of that one)."], "members": [{"member": "no defect", "rev-vdW-DF2": 2.43, "r²SCAN+rVV10": 2.78, "RPBE": 2.41}, {"member": "one S vacancy in the upper face", "note": "From above the atom can stop at a height of 1.6 Å, but a way that never rises more than 0.1 eV above that leads on to a minimum that is 0.39 eV lower, in rev-vdW-DF2 on the coarser k-mesh. So that minimum is taken as the landing.", "rev-vdW-DF2": 1.86, "r²SCAN+rVV10": 1.97, "RPBE": 1.71}, {"member": "two S vacancies, one in each face and as close as they can be", "rev-vdW-DF2": 0.97, "r²SCAN+rVV10": 0.98, "RPBE": 1.19}], "agreement": {"margin": 0.1, "all methods": {"on_each_member's_sign": {"agree": 3, "disagree": 0}, "on_each_pair's_order": {"agree": 3, "disagree": 0}}, "r²SCAN+rVV10 against rev-vdW-DF2": {"on_each_member's_sign": {"agree": 3, "disagree": 0}, "on_each_pair's_order": {"agree": 3, "disagree": 0}, "mean_difference": 0.157, "mean_absolute_difference_as_percent_of_the_mean_size": 8.9, "mean_absolute_difference_in_changes_between_members_as_percent_of_their_mean_size": 23.3}, "RPBE against rev-vdW-DF2": {"on_each_member's_sign": {"agree": 3, "disagree": 0}, "on_each_pair's_order": {"agree": 3, "disagree": 0}, "mean_difference": 0.0167, "mean_absolute_difference_as_percent_of_the_mean_size": 7.4, "mean_absolute_difference_in_changes_between_members_as_percent_of_their_mean_size": 25.3}}}, {"quantity": "the atom's binding energy in the deepest minimum that was found at the opening with the sheet's atoms in their places, from the free atom (positive where it binds), in eV", "methods_and_checks": ["Plane-wave PAW DFT in our DFT code, on a neutral, free-standing sheet. r²SCAN+rVV10 (in TaS₂ and NbS₂, rev-vdW-DF2) relaxed the minima and paths, which the learned potential PET-MAD-S 1.6 proposed, and the other functionals are single points at its structures. The barriers are unchecked, as we found no measured one for a metal's passage through a known opening. Against related measurements, mostly on supported sheets or bulk crystals, r²SCAN+rVV10 missed two of our marks. Taking a top under the free atom's energy plus 0.3 eV as passable, it gave 4 of 5 reported outcomes (3 of them inferred with DFT's help), but not the only one that was blocked, Au at bilayer silica. For K on graphene it gave a binding 46% (0.46 eV) stronger, and a height just over 7% lower, than those on graphite, against marks of 25% and 7%. It met our marks on 6 bond lengths in graphene's holes (1.2% off on average; 4 are EXAFS fits of N-doped carbon powders) and on adatoms' sites and magnetism (5 of 6 right, but not Co's site). The search can miss a lower path or minimum. A second one, with other random starts and twice the effort, moved 5 of 58 random cases' barriers by over 0.1 eV: one down by 0.4 eV (53%), and four up by 8 to 14%. Another learned potential led DFT to a barrier over 0.1 eV lower in 2 of 27 (by 4 to 5%), and to such a deeper minimum in 1 of 28 (by 7% of its binding). Cells about twice as large moved 10 barriers by 0.05 eV on average (1.5% of their mean, but 45% of the smallest), and their binding energies by up to 7%, though the cases that depend most on the k-mesh weren't among them. In 4 cases VASP, on the same structures, differed by up to 0.02 eV in the barrier (at most 8%) and up to 0.13 eV in the binding energy (29% of that one)."], "members": [{"member": "no defect", "rev-vdW-DF2": 4.58, "r²SCAN+rVV10": 4.17, "RPBE": 3.72}, {"member": "one S vacancy in the upper face", "rev-vdW-DF2": 4.61, "r²SCAN+rVV10": 4.48, "RPBE": 3.81}, {"member": "two S vacancies, one in each face and as close as they can be", "rev-vdW-DF2": 4.91, "r²SCAN+rVV10": 4.55, "RPBE": 4.06}], "agreement": {"margin": 0.1, "all methods": {"on_each_member's_sign": {"agree": 3, "disagree": 0}, "on_each_pair's_order": {"agree": 1, "disagree": 0, "too_close_to_tell": 2}}, "r²SCAN+rVV10 against rev-vdW-DF2": {"on_each_member's_sign": {"agree": 3, "disagree": 0}, "on_each_pair's_order": {"agree": 1, "disagree": 0, "too_close_to_tell": 2}, "mean_difference": -0.3, "mean_absolute_difference_as_percent_of_the_mean_size": 6.4, "mean_absolute_difference_in_changes_between_members_as_percent_of_their_mean_size": 84.8}, "RPBE against rev-vdW-DF2": {"on_each_member's_sign": {"agree": 3, "disagree": 0}, "on_each_pair's_order": {"agree": 2, "disagree": 0, "too_close_to_tell": 1}, "mean_difference": -0.837, "mean_absolute_difference_as_percent_of_the_mean_size": 17.8, "mean_absolute_difference_in_changes_between_members_as_percent_of_their_mean_size": 18.2}}}]}